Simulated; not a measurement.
{"formula": "Au4Sn2Sb", "space_group": "P2_1/m", "property": "Mössbauer parameters", "of": {"nucleus": "121Sb"}, "method": {"name": "r²SCAN", "program": "dft", "known_error": "In our tests its isomer shifts missed 16 measured ones by 0.5 mm/s on average, and its quadrupole couplings missed 83 measured ones of various elements, three of them Sb's, by 10% in the median."}, "notes": ["The parameters are for atoms at rest. Velocities are for the γ ray of 37.13 keV. The coupling is eQVzz, for the ground level's tabulated quadrupole moment Q of −543 mb (Stone, IAEA, INDC(NDS)-0833, 2021).", "The isomer shift is against InSb, from the density at the nucleus by a straight line that is fitted to the measured shifts of 16 sites. In our tests that line put InSb itself at +0.47 mm/s, and not at zero. How well it ranks similar crystals hasn't been tested.", "Spin–orbit coupling is left out, which can move the gradients at and beside Au, Sn and Sb. In our tests it moved some heavy elements' by next to nothing, and Bi's in Bi₂Se₃ by over half."], "values": {"sites": {"Sb": {"isomer_shift_mm_per_s": -2.77, "quadrupole_coupling_mm_per_s": -3.97, "Vzz_1e21_V_per_m2": 9.05, "asymmetry": 0.78, "Vzz_axis": "along c"}}}, "structure": {"cell": {"a": 6.459, "b": 5.681, "c": 8.69, "beta": 105.89}, "sites": [["Au", "2e", 0.0249, 0.25, 0.3488], ["Au", "2e", 0.7693, 0.25, 0.9378], ["Au", "4f", 0.3612, 0.5032, 0.808], ["Sn", "2e", 0.218, 0.25, 0.0818], ["Sn", "2e", 0.9487, 0.25, 0.6738], ["Sb", "2e", 0.4349, 0.25, 0.5464]], "relaxed_in": "r²SCAN", "starting_structure": "a calculated one from the Alexandria database"}, "ground_state": {"method": "r²SCAN", "program": "dft", "energy_above_hull_meV_per_atom": 68, "magnetic_order": "none"}, "notes_on_the_results": {"notes": ["By Löwdin's projections, Sb's valence shell holds 1.82 s and 3.24 p electrons, of which the p orbital along the axis of Vzz holds 1.07 electrons, and the two across it 1.08 each on average. These counts move charge from anions to cations, so they compare only between sites with like neighbours, and to about 0.03 electron. In our tests an imbalance of under 0.2 electron followed the gradient poorly. In a few test crystals an s electron was worth about −19 mm/s of shift, and a p electron +1."]}, "run_times": {"this_property": ["r²SCAN single point with electric field gradients, 2 runs (14 atoms): 24 s (288 k-points) and 52 s (616 k-points) on 16 vCPUs (Intel Xeon).", "r²SCAN single point (14 atoms, 288 k-points): 33 s on 16 vCPUs (Intel Xeon).", "Together these used 29 vCPU-minutes."]}}